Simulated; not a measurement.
{"formula": "Zr2GaAl3", "space_group": "R-3m", "property": "electric field gradients and quadrupole couplings", "method": {"name": "r²SCAN", "program": "dft", "known_error": "In our tests on 74 crystals, 83 quadrupole couplings of various elements lay typically 10% from the measured ones, and within 25% four times in five, though small ones can be far off."}, "notes": ["The gradients are for atoms at rest. Vzz is the tensor's principal value of largest size. A coupling is the size of eQVzz/h, for the isotope's tabulated quadrupole moment Q (Stone, IAEA, INDC(NDS)-0833, 2021)."], "caution": "Some of these results are doubtful; see the notes after them.", "structure": {"cell": {"a": 5.292, "c": 12.879}, "sites": [["Zr", "6c", 0, 0, 0.3761], ["Ga", "3a", 0, 0, 0], ["Al", "9d", 0.5, 0, 0.5]], "relaxed_in": "r²SCAN", "starting_structure": "a calculated one from the Alexandria database"}, "values": {"sites": {"Zr": {"Vzz_1e21_V_per_m2": -0.17, "asymmetry": 0.0, "isotope": "91Zr", "quadrupole_coupling_size_MHz": 0.72, "highest_NQR_line_MHz": 0.216}, "Ga": {"Vzz_1e21_V_per_m2": 1.62, "asymmetry": 0.0, "isotope": "69Ga", "quadrupole_coupling_size_MHz": 6.71, "highest_NQR_line_MHz": 3.36}, "Al": {"Vzz_1e21_V_per_m2": 1.19, "asymmetry": 0.38, "Vzz_axis": "at 13° to its shortest bond (to Ga)", "isotope": "27Al", "quadrupole_coupling_size_MHz": 4.2, "highest_NQR_line_MHz": 1.23}}}, "ground_state": {"method": "r²SCAN", "program": "dft", "energy_above_hull_meV_per_atom": 12, "magnetic_order": "none"}, "notes_on_the_results": {"notes": ["By Löwdin's projections, Al's p orbital along the axis of Vzz holds 0.67 electrons, and the two across it 0.82 each on average. These counts move charge from anions to cations, so they compare only between sites with like neighbours, and to about 0.03 electron. In our tests an imbalance of under 0.2 electron followed the gradient poorly.", "At Zr and Ga, a coarser mesh of k-points may change the gradient by up to a quarter, or by 0.04 × 10²¹ V/m² where it is small."]}, "run_times": {"this_property": ["r²SCAN single point with electric field gradients (6 atoms, 16×16×16 k-mesh): 9 s on 16 vCPUs (AMD EPYC).", "r²SCAN single point with electric field gradients (6 atoms, 12×12×12 k-mesh): 12 s on 4 vCPUs (AMD EPYC).", "r²SCAN single point (6 atoms, 1,024 k-points): 6 s on 4 vCPUs (AMD EPYC).", "Together these used 3.6 vCPU-minutes."]}}